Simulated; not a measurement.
{"formula": "Mg4Zn2Ga5", "space_group": "P2/m", "property": "plasma frequency and Fermi velocity", "method": {"name": "r²SCAN", "program": "The DFT code and BoltzTraP2 26.3.1", "known_error": "In our tests on 28 metals, its plasma frequencies missed the measured ones by 13% in the median and were mostly too high, most of all in the magnets Fe and FeSn, at 1.7 and 2.6 times the measured."}, "notes": ["BoltzTraP2 interpolated the bands from 16756 irreducible k-points. The sums over the Fermi surface are at 300 K, without spin–orbit coupling. The plasma frequency is Drude's, unscreened. All electrons are taken to have one mean free path λ, which isn't calculated. Correlations that make electrons heavier are left out."], "structure": {"cell": {"a": 7.017, "b": 3.05, "c": 9.142, "beta": 93.31}, "sites": [["Mg", "2m", 0.2149, 0, 0.5592], ["Mg", "2m", 0.3302, 0, 0.1077], ["Zn", "2n", 0.4409, 0.5, 0.3672], ["Ga", "1b", 0, 0.5, 0], ["Ga", "2n", 0.0714, 0.5, 0.2953], ["Ga", "2n", 0.3107, 0.5, 0.8331]], "relaxed_in": "r²SCAN", "starting_structure": "a calculated one from the Alexandria database"}, "values": {"plasma_frequency_eV": 7.69, "rms_fermi_velocity_1e5_m_per_s": 11.3, "resistivity_times_mean_free_path_1e-16_ohm_m2": 9.9, "lowest_plasma_frequency_eV": 6.88, "highest_plasma_frequency_eV": 8.62, "resistivity_times_mean_free_path_along_best_axis_1e-16_ohm_m2": 8.24, "resistivity_times_mean_free_path_along_worst_axis_1e-16_ohm_m2": 11.8}, "ground_state": {"method": "r²SCAN", "program": "dft", "energy_above_hull_meV_per_atom": 63, "magnetic_order": "none"}, "notes_on_the_results": {"notes": ["The plasma frequency is 8.62 eV along b, 7.48 at 15° from the normal to the bc plane and 6.88 at 15° from c, with a root mean square of 7.69. On their own k-mesh, these sums have 0.32 states per eV and atom at the Fermi level.", "The resistivity times λ is 8.24 × 10⁻¹⁶ Ω m² along b, 10.3 at 18° from the normal to the bc plane and 11.8 at 18° from c, with a harmonic mean of 9.90."]}, "run_times": {"this_property": ["r²SCAN single point with band energies, 20 runs (11 atoms, 216 k-points): from 10 s (bands at 105 k-points) to 47 s (bands at 2,094 k-points) on 16 vCPUs (AMD EPYC), summing to 10 min.", "BoltzTraP2, band interpolation and Boltzmann transport, 4 runs (11 atoms): from 14 s (7 bands, 105 irreducible k-points) to 39 s (8 bands, 2,082 irreducible k-points) on 4 vCPUs (Intel Xeon), summing to 96 s.", "BoltzTraP2, band interpolation and Boltzmann transport, 2 runs (11 atoms, 8 bands): 96 s (5,895 irreducible k-points) and 17 min (16,756 irreducible k-points) on 32 vCPUs.", "Together these used 13 vCPU-hours."]}}